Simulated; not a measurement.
{"formula": "Ca2Mg2As2O", "space_group": "I4/mmm", "property": "infrared spectrum", "method": {"name": "r²SCAN, from the harmonic vibrations at Γ and the Born charges", "program": "dft", "known_error": "In our tests of r²SCAN on 200 measured infrared and Raman lines of 41 crystals, half of the frequencies were within 1.6% and nine in ten within 7%, soft ones worst, but no intensity was compared with a measurement."}, "notes": ["By symmetry, the optical modes are 2A1g + 2Eg, seen in Raman spectra alone; 3A2u + 4Eu, seen in infrared spectra alone; and B2u, seen in neither.", "Only a few kinds of bond are examined in naming a mode's motion, so it may also stretch others.", "The lines are at their harmonic, transverse frequencies. Stability away from Γ wasn't calculated. Intensities are areas, averaged over directions and for a mole of the formula as it's written. A relative one has the largest as 100, and is null where symmetry forbids the line. Brackets give the direction of the field that is absorbed. Only the main shares of the kinetic energy are given.", "The remaining notes are on the crystal's structure and ground state.", "The gap in r²SCAN is typically 20 to 30% too narrow, by our tests."], "caution": "Some of these results are doubtful; see the notes after them.", "structure": {"cell": {"a": 4.208, "c": 14.993}, "sites": [["Ca", "4e", 0, 0, 0.1655], ["Mg", "4c", 0, 0.5, 0], ["As", "4e", 0, 0, 0.3698], ["O", "2a", 0, 0, 0]], "relaxed_in": "r²SCAN", "starting_structure": "a calculated one, made by putting other elements into a structure from the Materials Project or the Crystallography Open Database and relaxing it with the learned potential PET-OMat"}, "values": {"infrared_active_lines": 7, "strongest_line_cm-1": 183, "its_intensity_km_per_mol": 1261, "total_intensity_km_per_mol": 4508, "highest_polar_longitudinal_frequency_cm-1": 468, "lines": [{"frequency_cm-1": 113, "symmetry": "Eg", "relative_intensity": null, "raman_active": true, "kinetic_energy": "As 79%, Ca 21%"}, {"frequency_cm-1": 165, "symmetry": "A2u (∥ c)", "relative_intensity": 56, "raman_active": false, "kinetic_energy": "As 45%, Ca 45%"}, {"frequency_cm-1": 170, "symmetry": "A1g", "relative_intensity": null, "raman_active": true, "kinetic_energy": "As 97%"}, {"frequency_cm-1": 172, "symmetry": "Eu (⊥ c)", "relative_intensity": 13, "raman_active": false, "kinetic_energy": "Mg 73%, Ca 18%"}, {"frequency_cm-1": 183, "symmetry": "Eu (⊥ c)", "relative_intensity": 100, "raman_active": false, "kinetic_energy": "Ca 52%, As 43%"}, {"frequency_cm-1": 195, "symmetry": "Eg", "relative_intensity": null, "raman_active": true, "kinetic_energy": "Ca 79%, As 21%"}, {"frequency_cm-1": 200, "symmetry": "B2u", "relative_intensity": null, "raman_active": false, "kinetic_energy": "Mg 100%"}, {"frequency_cm-1": 214, "symmetry": "A1g", "relative_intensity": null, "raman_active": true, "kinetic_energy": "Ca 97%"}, {"frequency_cm-1": 252, "symmetry": "A2u (∥ c)", "relative_intensity": 2, "raman_active": false, "kinetic_energy": "Mg 37%, O 36%, Ca 23%"}, {"frequency_cm-1": 317, "symmetry": "Eu (⊥ c)", "relative_intensity": 32, "raman_active": false, "kinetic_energy": "Mg 82%, O 15%"}, {"frequency_cm-1": 404, "symmetry": "A2u (∥ c)", "relative_intensity": 59, "raman_active": false, "kinetic_energy": "O 59%, Mg 36%"}, {"frequency_cm-1": 422, "symmetry": "Eu (⊥ c)", "relative_intensity": 95, "raman_active": false, "kinetic_energy": "O 75%, Mg 25%", "motion": "stretches Mg–O"}]}, "ground_state": {"method": "r²SCAN", "program": "dft", "energy_above_hull_meV_per_atom": 12, "magnetic_order": "none"}, "notes_on_the_results": {"notes": ["The second strongest line, at 422 cm⁻¹, is 95% as strong as the strongest, so a small error could make them change places.", "The Born charges, as means over directions and each element's atoms, are 2.31 for Ca, 2.26 for Mg, −3.04 for As and −3.06 for O. A line's dipole needn't follow from the mean Born charges, since their principal values run from 1.59 to 2.81 for Mg."]}, "run_times": {"this_property": ["r²SCAN DFPT Γ-point phonons, permittivity and Born charges with their ground state (7 atoms, 243 k-points, 576-point k-mesh for the density and further k-points of its own for the field's response): 43 s on 16 vCPUs (AMD EPYC)."]}}